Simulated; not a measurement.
{"formula": "La4Rh7As6", "space_group": "Im-3m", "property": "relaxed structure and formation energy", "method": {"name": "r²SCAN", "program": "dft", "known_error": "On compounds other than oxides and halides in our tests, it missed measured formation enthalpies by 0.06 eV per atom and volumes by 1.6% on average. Its competing phases and elements may have used any of our builds. Put on one zero, their energies agreed within 0.13 meV per atom in nine of ten, but about one magnetic run in fifty ended in another state."}, "notes": ["A learned potential took the relaxation's first steps, and DFT finished it. No distortion of lower symmetry was looked for, except any that an order of spins or orbitals brings, so the crystal may be unstable against one.", "The hull is built from a list of measured and predicted phases of these elements, in the same method. Most of those were relaxed by a learned potential and then loosely by DFT, which in a few left the potential's cell as it was.", "In our tests the cohesive energies of 22 transition metals missed by 0.4 eV per atom on average, and a compound carries its elements' errors in proportion.", "The states at the Fermi level are averaged over about 0.1 eV.", "A label such as Rh1 counts that element's sites, in the structure's order.", "The formation energy is relative to double hcp La, fcc Rh and black As (not its usual form).", "Our list of phases has no other structure of this formula, so none was compared."], "values": {"formation_energy_eV_per_atom": -1.028, "energy_above_hull_meV_per_atom": 93, "cohesive_energy_eV_per_atom": 5.21, "band_gap_eV": 0.0, "states_at_fermi_level_per_eV_per_atom": 0.56, "unenhanced_sommerfeld_coefficient_mJ_per_K2_per_mol_of_atoms": 1.32, "density_g_per_cm3": 8.94, "volume_Å3_per_atom": 18.85, "magnetic_order": "none", "dimensions_of_bonding": 3, "is_polar": false, "nearest_neighbours_Å": {"Rh–As": 2.62, "La–Rh": 3.05}, "neighbours": {"La": "6 Rh at 3.05 Å and 6 As at 3.12 Å [LaAs₆ octahedron, angles 80 to 100°]", "Rh1": "6 As at 2.83 Å [RhAs₆ octahedron]", "Rh2": "4 As at 2.62 Å, 4 La at 3.05 Å and 4 Rh at 3.05 Å", "As": "5 Rh (4 at 2.62 and 1 at 2.83 Å) and 4 La at 3.12 Å"}, "lowest_mixture_of_other_formulas": [{"formula": "LaRh3As2", "space_group": "C2/m", "share_of_atoms": 0.706, "formation_energy_eV_per_atom": -0.96, "structure_is_from": "Alexandria"}, {"formula": "LaRhAs", "space_group": "I4_1md", "share_of_atoms": 0.176, "formation_energy_eV_per_atom": -1.285, "structure_is_from": "the Materials Project"}, {"formula": "LaAs", "space_group": "Fm-3m", "share_of_atoms": 0.118, "formation_energy_eV_per_atom": -1.838, "structure_is_from": "the Materials Project"}], "energy_above_that_mixture_meV_per_atom": 93}, "structure": {"cell": {"a": 8.622}, "sites": [["La", "8c", 0.25, 0.25, 0.25], ["Rh", "2a", 0, 0, 0], ["Rh", "12d", 0.25, 0, 0.5], ["As", "12e", 0.3279, 0, 0]], "relaxed_in": "r²SCAN", "before_relaxation": {"source": "a guess, made by putting other elements into a known structure and scaling its cell", "space_group": "Im-3m", "cell": {"a": 8.612}, "sites": [["La", "8c", 0.25, 0.25, 0.25], ["Rh", "2a", 0, 0, 0], ["Rh", "12d", 0.25, 0, 0.5], ["As", "12e", 0.3169, 0, 0]]}}, "notes_on_the_results": {"notes": ["Through its 6 As, La shares faces with 2 Rh, edges with 6 La and 6 Rh, and corners with 6 La (La–As–La 155°) and 12 Rh. Through its 6 As, Rh1 shares faces with 8 La, and corners with 24 Rh (Rh–As–Rh 125°). Through its 4 As, Rh2 shares edges with 4 La and 6 Rh, and corners with 8 La and 4 Rh (Rh–As–Rh 125°).", "No lower state came from starting with parallel or opposed spins."]}, "run_times": {"relaxation_and_ground_state": ["The learned potential PET-MAD, first guess at the structure, which DFT may not use (17 atoms): 11 s on 4 vCPUs (AMD EPYC).", "r²SCAN single point, 8 runs (17 atoms): from 11 s (5×5×5 k-mesh, light settings) to 25 s (7×7×7 k-mesh) on 4 vCPUs (Intel Xeon), summing to 2.5 min.", "r²SCAN single point, 2 runs (34 atoms, spin-polarised, light settings): 22 s (54 k-points) and 45 s (64 k-points) on 16 vCPUs (Intel Xeon).", "r²SCAN relaxation (17 atoms, 5×5×5 k-mesh, 5 steps): 7 s on 16 vCPUs (Intel Xeon).", "r²SCAN single point with band energies (17 atoms, 6×6×6 k-mesh, bands at 47 k-points): 20 s on 16 vCPUs (Intel Xeon).", "Together these used 36 vCPU-minutes."]}}